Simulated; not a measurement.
{"material": "amorphous Nb₀.₇Ti₀.₃O₂.₃₅ on InGaAs₂", "family": "amorphous insulators on silicon, germanium and other cubic channels", "design": {"channel": "InGaAs2", "host": "Nb", "guest": "Ti", "share": 0.3, "nitrogen": 0}, "what": "one cell of amorphous Nb₀.₇Ti₀.₃O₂.₃₅", "formula": "Nb22Ti9O73", "method": "Quenched from the melt with the learned potential PET-MAD, which also gave the vibrations, and relaxed with its cell in r²SCAN (our DFT code). The gap with vibrations is from one snapshot, so its difference from the gap at rest is noisy. A gap is at Γ. It passes over one filled level for every 20 anions, and up to as many empty ones that are spread over fewer than ten atoms. The optical permittivity is from r²SCAN in VASP.", "check_against_measurements": {"summary": "This method failed its check, against internal photoemission from one group on 12 channels and photoemission from seven groups on silicon. Between channels, a change in the insulator's conduction edge over the channel's valence edge was 0.68 eV off (root mean square), where 0.5 was allowed and predicting no change gives 0.70. A change of insulator was 0.69 eV off for electrons, against 0.64, and 0.87 for holes, against 0.92. Without silica, both were about twice as far off as predicting no change. Against internal photoemission, the conduction edges of insulators other than silica lay 0.5 eV too low on silicon, on average, and 0.5 eV too high on germanium. Barriers for holes were 0.7 eV too high on average, and Al₂O₃'s and HfO₂'s on silicon 0.9 to 2.3 eV too high. Nine of the alloy channels weren't compared, SiGe among them. The channel's gap, which the barrier for electrons subtracts, is unchecked, as are the density, the permittivity and the bonds.", "properties": {}}, "caveats": ["By our own rule, a cell is partly crystallised if its cations' strongest Bragg peak is over half a perfect crystal's. Glassy ones have 0.15 to 0.4 of it, and some lie between.", "The hybrid's gaps of these glasses can miss those of real films by about 2 eV either way. Silica's is 9.9 eV against a measured 8.9 (Afanas'ev and Stesmans, 2000)."], "quench_ps": 13.8, "partly_crystallised": false, "density_g_cm3": 3.221, "optical_permittivity_zz": 3.619, "gap_ev": {"r2scan": 3.462, "hse06": 4.519, "dielectric_dependent_pbe0": 5.527, "dielectric_dependent_pbe0_with_vibrations": 5.137}, "cations": {"Nb": {"anions_around": 5.636, "median_bond_angstrom": 1.971}, "Ti": {"anions_around": 5.222, "median_bond_angstrom": 1.914}}, "largest_force_left_ev_angstrom": 0.044, "structure_from_learned_potential": {"lattice_angstrom": [[12.501, 0.0, 0.0], [0.0, 12.501, 0.0], [0.0, 0.0, 12.501]], "sites_fractional": [["O", 0.6717, 0.9847, 0.6708], ["O", 0.76, 0.6427, 0.8839], ["O", 0.7226, 0.3995, 0.9972], ["O", 0.7561, 0.4633, 0.5829], ["O", 0.177, 0.0364, 0.4405], ["O", 0.9864, 0.4662, 0.3226], ["O", 0.1043, 0.0849, 0.2226], ["O", 0.5244, 0.168, 0.299], ["Nb", 0.3581, 0.2561, 0.616], ["O", 0.611, 0.2137, 0.056], ["Nb", 0.4403, 0.6057, 0.1743], ["O", 0.5036, 0.3723, 0.9385], ["O", 0.8736, 0.8008, 0.7433], ["Ti", 0.779, 0.6947, 0.7377], ["O", 0.8038, 0.7228, 0.2842], ["O", 0.3267, 0.4969, 0.1219], ["Nb", 0.3024, 0.3575, 0.157], ["O", 0.3419, 0.7269, 0.1291], ["O", 0.3273, 0.1813, 0.2597], ["O", 0.4752, 0.1529, 0.6775], ["Nb", 0.6847, 0.4159, 0.3076], ["Nb", 0.8007, 0.0649, 0.9821], ["Nb", 0.427, 0.2837, 0.3664], ["O", 0.3994, 0.9932, 0.3785], ["O", 0.8205, 0.2014, 0.9367], ["O", 0.0281, 0.4048, 0.7047], ["Nb", 0.3969, 0.2691, 0.9118], ["O", 0.7469, 0.0582, 0.1215], ["O", 0.4479, 0.3179, 0.1425], ["O", 0.5218, 0.0425, 0.1391], ["Nb", 0.0781, 0.1209, 0.3672], ["O", 0.9471, 0.0641, 0.3868], ["O", 0.322, 0.3749, 0.3122], ["O", 0.5614, 0.7092, 0.2013], ["O", 0.3855, 0.9441, 0.593], ["O", 0.0491, 0.9331, 0.8031], ["Nb", 0.653, 0.94, 0.7984], ["O", 0.7405, 0.1289, 0.3007], ["O", 0.6581, 0.5698, 0.3753], ["Nb", 0.0335, 0.9826, 0.121], ["O", 0.431, 0.3421, 0.5197], ["O", 0.1317, 0.053, 0.9989], ["O", 0.6532, 0.0526, 0.9225], ["Ti", 0.7409, 0.5839, 0.5038], ["Nb", 0.4032, 0.0303, 0.7117], ["Nb", 0.6941, 0.6464, 0.229], ["Nb", 0.0107, 0.273, 0.1125], ["O", 0.869, 0.6035, 0.4466], ["O", 0.3698, 0.1741, 0.4672], ["O", 0.5212, 0.6476, 0.9777], ["Ti", 0.4071, 0.0637, 0.2515], ["O", 0.6731, 0.3074, 0.2034], ["Nb", 0.5892, 0.3623, 0.0666], ["Ti", 0.8678, 0.0966, 0.2512], ["O", 0.8808, 0.5829, 0.7126], ["O", 0.4417, 0.1307, 0.936], ["O", 0.3565, 0.2969, 0.7713], ["O", 0.3974, 0.921, 0.0046], ["O", 0.7949, 0.3583, 0.3838], ["O", 0.5673, 0.4961, 0.1579], ["O", 0.9525, 0.2343, 0.277], ["O", 0.8968, 0.3632, 0.1111], ["Ti", 0.9451, 0.3474, 0.3843], ["Nb", 0.8791, 0.6345, 0.0047], ["O", 0.0065, 0.291, 0.9638], ["O", 0.9235, 0.9571, 0.2154], ["O", 0.2161, 0.8482, 0.9418], ["O", 0.9383, 0.3651, 0.5355], ["O", 0.0472, 0.1776, 0.6599], ["Nb", 0.8617, 0.3594, 0.9472], ["O", 0.2865, 0.2977, 0.0031], ["O", 0.8052, 0.9563, 0.8568], ["O", 0.411, 0.5926, 0.3053], ["O", 0.6535, 0.7824, 0.7994], ["O", 0.0449, 0.6963, 0.3305], ["O", 0.9394, 0.6259, 0.1391], ["O", 0.5511, 0.3721, 0.362], ["Ti", 0.3174, 0.0349, 0.4896], ["O", 0.933, 0.963, 0.9958], ["O", 0.2251, 0.3253, 0.5988], ["Nb", 0.6344, 0.726, 0.9557], ["O", 0.0768, 0.2599, 0.4374], ["Ti", 0.5133, 0.0044, 0.9953], ["O", 0.2849, 0.1146, 0.6249], ["O", 0.1288, 0.8695, 0.1286], ["O", 0.317, 0.9582, 0.19], ["O", 0.1447, 0.3252, 0.1606], ["O", 0.9213, 0.504, 0.9458], ["Nb", 0.1697, 0.9732, 0.8831], ["Nb", 0.2863, 0.8558, 0.0897], ["Ti", 0.9298, 0.8714, 0.8582], ["Nb", 0.8807, 0.4416, 0.6748], ["O", 0.9499, 0.7495, 0.9434], ["Nb", 0.0748, 0.2992, 0.6028], ["O", 0.2836, 0.0322, 0.8103], ["O", 0.8286, 0.3694, 0.7944], ["O", 0.7383, 0.6835, 0.0741], ["O", 0.6031, 0.8678, 0.9886], ["O", 0.7143, 0.6822, 0.6076], ["Nb", 0.9374, 0.6186, 0.3039], ["O", 0.9377, 0.1317, 0.1063], ["Ti", 0.6331, 0.1519, 0.1938], ["O", 0.4979, 0.9601, 0.8128], ["O", 0.7697, 0.5127, 0.2171]]}, "structure_after_r2scan": {"lattice_angstrom": [[12.664, 0.195, -0.087], [0.195, 12.286, 0.457], [-0.087, 0.457, 12.092]], "sites_fractional": [["O", 0.6752, 0.0164, 0.6461], ["O", 0.7647, 0.6459, 0.8706], ["O", 0.7252, 0.4045, 0.0021], ["O", 0.7534, 0.4559, 0.5907], ["O", 0.192, 0.0233, 0.4537], ["O", 0.9877, 0.4501, 0.3358], ["O", 0.0929, 0.0836, 0.2236], ["O", 0.5247, 0.1513, 0.2955], ["Nb", 0.3544, 0.2778, 0.6044], ["O", 0.5986, 0.2151, 0.0584], ["Nb", 0.4313, 0.6117, 0.1539], ["O", 0.5032, 0.3824, 0.9432], ["O", 0.8778, 0.8155, 0.7238], ["Ti", 0.7864, 0.7068, 0.7212], ["O", 0.7913, 0.7042, 0.2806], ["O", 0.3285, 0.4989, 0.0995], ["Nb", 0.3027, 0.3581, 0.1504], ["O", 0.3361, 0.7349, 0.0977], ["O", 0.3267, 0.1784, 0.2523], ["O", 0.467, 0.1745, 0.6826], ["Nb", 0.6947, 0.3923, 0.3239], ["Nb", 0.7925, 0.0574, 0.9817], ["Nb", 0.4289, 0.2849, 0.3499], ["O", 0.3991, 0.9844, 0.3858], ["O", 0.8164, 0.2022, 0.9433], ["O", 0.0369, 0.402, 0.7183], ["Nb", 0.4062, 0.2817, 0.8981], ["O", 0.7198, 0.0304, 0.1076], ["O", 0.4503, 0.3258, 0.1754], ["O", 0.5162, 0.0335, 0.1356], ["Nb", 0.0833, 0.1051, 0.3823], ["O", 0.9633, 0.0368, 0.4146], ["O", 0.305, 0.3718, 0.3074], ["O", 0.5565, 0.7057, 0.1904], ["O", 0.38, 0.9579, 0.6279], ["O", 0.0361, 0.9641, 0.799], ["Nb", 0.6571, 0.9585, 0.7763], ["O", 0.7462, 0.1035, 0.2965], ["O", 0.6552, 0.5491, 0.3772], ["Nb", 0.0216, 0.97, 0.126], ["O", 0.4093, 0.3678, 0.497], ["O", 0.0925, 0.0932, 0.0089], ["O", 0.6537, 0.0645, 0.9002], ["Ti", 0.7372, 0.5808, 0.5038], ["Nb", 0.3913, 0.0593, 0.7401], ["Nb", 0.6844, 0.6312, 0.222], ["Nb", 0.0288, 0.2355, 0.1136], ["O", 0.8682, 0.5856, 0.455], ["O", 0.3907, 0.1781, 0.4676], ["O", 0.5234, 0.6547, 0.9563], ["Ti", 0.4056, 0.0564, 0.2496], ["O", 0.6748, 0.2978, 0.2084], ["Nb", 0.5992, 0.3712, 0.0698], ["Ti", 0.8789, 0.0777, 0.2762], ["O", 0.8862, 0.5902, 0.7005], ["O", 0.4566, 0.1386, 0.9083], ["O", 0.3604, 0.3328, 0.7568], ["O", 0.4037, 0.9316, 0.9862], ["O", 0.8044, 0.3232, 0.4028], ["O", 0.5658, 0.5023, 0.1487], ["O", 0.9658, 0.2178, 0.2944], ["O", 0.9074, 0.3321, 0.1178], ["Ti", 0.9522, 0.3255, 0.4018], ["Nb", 0.8796, 0.6304, 0.9975], ["O", 0.0113, 0.2836, 0.9602], ["O", 0.9287, 0.9353, 0.2376], ["O", 0.2012, 0.9194, 0.9284], ["O", 0.9439, 0.3428, 0.5598], ["O", 0.0856, 0.173, 0.7455], ["Nb", 0.8705, 0.3496, 0.9615], ["O", 0.3033, 0.29, 0.0024], ["O", 0.8043, 0.9601, 0.8493], ["O", 0.3975, 0.591, 0.288], ["O", 0.6609, 0.797, 0.7807], ["O", 0.0352, 0.6861, 0.333], ["O", 0.9338, 0.6173, 0.1407], ["O", 0.5617, 0.3495, 0.3744], ["Ti", 0.331, 0.0364, 0.5025], ["O", 0.9261, 0.9528, 0.0003], ["O", 0.2119, 0.3426, 0.5965], ["Nb", 0.6376, 0.7291, 0.9389], ["O", 0.0753, 0.2307, 0.472], ["Ti", 0.5258, 0.004, 0.9874], ["O", 0.2806, 0.1359, 0.6226], ["O", 0.1306, 0.8701, 0.1244], ["O", 0.3138, 0.9654, 0.1747], ["O", 0.1465, 0.3099, 0.1524], ["O", 0.9249, 0.4992, 0.9488], ["Nb", 0.1355, 0.0524, 0.8693], ["Nb", 0.2841, 0.8764, 0.0644], ["Ti", 0.9309, 0.8779, 0.8452], ["Nb", 0.886, 0.4445, 0.6755], ["O", 0.9533, 0.7463, 0.9337], ["Nb", 0.0829, 0.2875, 0.6376], ["O", 0.274, 0.0961, 0.8336], ["O", 0.8352, 0.3731, 0.7985], ["O", 0.736, 0.6703, 0.0642], ["O", 0.6128, 0.8699, 0.9826], ["O", 0.712, 0.6909, 0.5935], ["Nb", 0.9336, 0.6055, 0.3067], ["O", 0.9135, 0.1148, 0.1237], ["Ti", 0.6285, 0.1357, 0.1914], ["O", 0.5061, 0.9674, 0.8033], ["O", 0.7662, 0.4918, 0.2214]]}, "run_times": ["r²SCAN and HSE06 on the channel's crystal in our DFT code (8 atoms): 279 s on 16 vCPUs (AMD EPYC).", "melt, quench and vibrations of the glass with PET-MAD, 6 runs (104 atoms): 1,770 to 3,631 s each on 4 vCPUs (AMD EPYC).", "r²SCAN relaxation of the glass in our DFT code, 6 runs (104 atoms): 393 to 1,127 s each on 16 vCPUs (AMD EPYC, Intel Xeon).", "levels of the glass in our DFT code, once with HSE06 and twice with dielectric-dependent PBE0, 6 runs (104 atoms): 400 to 1,163 s each on 16 vCPUs (AMD EPYC, Intel Xeon).", "melt and quench of the insulator on the channel with PET-MAD, 10 runs (234 atoms): 560 to 1,214 s each on 16 vCPUs (AMD EPYC, Intel Xeon).", "r²SCAN relaxation of the stack in our DFT code, 10 runs (234 atoms): 339 to 1,040 s each on 16 vCPUs (AMD EPYC, Intel Xeon)."]}